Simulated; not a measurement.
{"formula": "SiO2", "space_group": "P-1", "property": "effective masses", "method": {"name": "r²SCAN without spin–orbit coupling or phonons, as the bare bands' conductivity masses, averaged over each edge's carriers at 300 K", "program": "The DFT code and BoltzTraP2 26.3.1", "known_error": "We have no test on bands as narrow as its holes', whose masses depend strongly on the functional, and whose real carriers often hop as small polarons, while in our tests the electrons' masses of 12 semiconductors were 8% off HSE06's."}, "notes": ["A carrier's mass is the harmonic mean over directions.", "The distance to the next band is the least at one k-point, among the states within 0.1 eV of the edge.", "A density-of-states mass gives the effective density of states at 300 K, and can lie under the conductivity mass where a band isn't parabolic.", "Coordinates of k are in the reciprocal axes of the conventional cell.", "The remaining notes are on the crystal's structure and ground state.", "The gap in r²SCAN is typically 20 to 30% too narrow, by our tests."], "caution": "The crystal's structure or ground state is in some doubt; see the notes after the results.", "structure": {"cell": {"a": 5.032, "b": 12.697, "c": 14.832, "alpha": 103.11, "beta": 91.11, "gamma": 100.7}, "sites": [["Si", "2i", 0.1125, 0.097, 0.1444], ["Si", "2i", 0.1384, 0.1469, 0.9427], ["Si", "2i", 0.2225, 0.5282, 0.3913], ["Si", "2i", 0.2284, 0.5822, 0.8704], ["Si", "2i", 0.2994, 0.7154, 0.0724], ["Si", "2i", 0.3289, 0.7824, 0.7717], ["Si", "2i", 0.341, 0.5578, 0.1988], ["Si", "2i", 0.3392, 0.6112, 0.5965], ["O", "2i", 0.0174, 0.7586, 0.0744], ["O", "2i", 0.0179, 0.0318, 0.8704], ["O", "2i", 0.0524, 0.8291, 0.7829], ["O", "2i", 0.0946, 0.4584, 0.1505], ["O", "2i", 0.0992, 0.5223, 0.6245], ["O", "2i", 0.1011, 0.1331, 0.0473], ["O", "2i", 0.2873, 0.6168, 0.49], ["O", "2i", 0.2972, 0.617, 0.9812], ["O", "2i", 0.3173, 0.5885, 0.3098], ["O", "2i", 0.3343, 0.6674, 0.1625], ["O", "2i", 0.331, 0.6876, 0.828], ["O", "2i", 0.3533, 0.7319, 0.6627], ["O", "2i", 0.3768, 0.427, 0.3903], ["O", "2i", 0.3778, 0.4828, 0.8253], ["O", "2i", 0.4203, 0.1178, 0.1867], ["O", "2i", 0.4558, 0.1826, 0.9276]], "relaxed_in": "r²SCAN", "starting_structure": "a calculated one from the Materials Project"}, "values": {"electron_mass_mₑ": 0.66, "electron_masses_by_direction_mₑ": {"along a": 0.56, "normal to the ac plane": 0.66, "at 2° from c": 0.82}, "electron_density_of_states_mass_mₑ": 0.65, "effective_density_of_conduction_states_at_300_K_per_cm3": 1.3e+19, "conduction_bottom_at": "Γ", "distance_to_the_next_conduction_band_eV": 0.51, "hole_mass_mₑ": 15, "hole_masses_by_direction_mₑ": {"at 8° from a": 9.9, "at 8° from the normal to the ab plane": 13, "at 12° from b": 46}, "hole_density_of_states_mass_mₑ": 6.7, "effective_density_of_valence_states_at_300_K_per_cm3": 4.4e+20, "valence_top_at": "zone-boundary point k = (0, 0.5, −0.5)", "distance_to_the_next_valence_band_eV": 0.01}, "measured": ["Measured on SiO2 (amorphous): electron mass 0.5 m_e (film, tunnelling effective mass, thermally grown thin oxide, Fowler-Nordheim tunnelling)."], "ground_state": {"method": "r²SCAN", "program": "dft", "energy_above_hull_meV_per_atom": 16, "magnetic_order": "none"}, "notes_on_the_results": {"notes": ["The remaining notes are on the crystal's structure and ground state.", "The crystal lies 16 meV per atom above another structure of this formula, a measured one (COD 9005017) in space group P3_221."]}, "run_times": {"this_property": ["r²SCAN single point with band energies, 5 runs (48 atoms, 16 k-points): from 26 s (bands at 37 k-points) to 1.8 min (bands at 320 k-points) on 16 vCPUs (AMD EPYC), summing to 6.0 min.", "BoltzTraP2, band interpolation and Boltzmann transport (48 atoms, 15 bands, 432 irreducible k-points): 6 s on 4 vCPUs (AMD EPYC).", "Together these used 96 vCPU-minutes."]}}